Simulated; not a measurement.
{"formula": "La5AuGa4Al15", "space_group": "I4mm", "property": "optical response and colour of a metal", "method": {"name": "r²SCAN", "program": "dft", "known_error": "In our tests on 21 metals, its reflectance near 633 nm missed the measured one by 4 percentage points in the median, but by 19 to 28 in copper, TiN and AuAl₂, and in an earlier test by 38 in VN."}, "notes": ["The spectrum is that of independent particles, without local fields or spin–orbit coupling. The free electrons' damping isn't calculated, but taken as 0.1 eV. The transitions between bands are smeared by 0.1 eV, and their lifetimes, which would smooth peaks and dips, are left out.", "A reflectance is a flat surface's at normal incidence, and the colour is that of its mirror reflection in daylight. They and ε are means over polarisations. The film is free-standing and has that mean ε, and the sunlight is AM1.5G. The sphere is far smaller than the wavelength, and a value for a range is a mean over photon energy. The dip is the lowest clear local minimum from 390 to 750 nm, and its place is only rough.", "r²SCAN misplaces the f levels of La, so the transitions from or to them are unreliable.", "The lowest plasmon is taken as the first energy at which ε₁ rises through zero with an ε₂ under 2, or under 5 if that zero is sharp. The strongest peak of energy loss can lie far higher. Over 8 eV ε₁ often grazes zero, so the plasmon can be many eV wide, and another zero could have counted. Its energy hasn't been tested against measurement."], "values": {"unscreened_plasma_energy_of_free_electrons_eV": 3.06, "least_unscreened_plasma_energy_over_polarisations_eV": 2.75, "polarisation_of_plasmon_and_onset": "across c", "lowest_plasmon_eV": 13.54, "interband_onset_eV": null, "reflectance_percent": {"450 nm": 57, "550 nm": 58, "633 nm": 62, "650 nm": 62}, "permittivity_at_633_nm": {"ε1": -5.2, "ε2": 26}, "dip_in_reflectance": {"wavelength_nm": 470, "reflectance_percent": 56}, "interband_ε2": {"0.5 eV": 92, "0.75 eV": 50, "1 eV": 43, "1.25 eV": 37, "1.5 eV": 30, "2 eV": 25, "3 eV": 21, "5 eV": 7.4}, "plasmonic_quality_−ε1/ε2_at_633_nm": 0.2, "colour_CIELAB": {"L*": 81, "a*": 2, "b*": 1, "C*": 3}, "sunlight_absorbed_by_an_opaque_piece_percent": 37, "daylight_through_a_10_nm_film_percent": 19, "width_of_hyperbolic_range_eV": 0.0, "absorption_of_a_small_sphere_in_water_um2_per_um3": {"400 to 700 nm": 12, "700 to 1350 nm": 4.3}, "mean_interband_ε2_from_800_to_2500_nm": 46}, "structure": {"cell": {"a": 4.325, "c": 55.41}, "sites": [["La", "2a", 0, 0, 0], ["La", "2a", 0, 0, 0.1988], ["La", "2a", 0, 0, 0.3994], ["La", "2a", 0, 0, 0.6007], ["La", "2a", 0, 0, 0.7991], ["Au", "2a", 0, 0, 0.0755], ["Ga", "2a", 0, 0, 0.2764], ["Ga", "2a", 0, 0, 0.477], ["Ga", "2a", 0, 0, 0.6762], ["Ga", "2a", 0, 0, 0.877], ["Al", "2a", 0, 0, 0.1209], ["Al", "2a", 0, 0, 0.3224], ["Al", "2a", 0, 0, 0.5222], ["Al", "2a", 0, 0, 0.7219], ["Al", "2a", 0, 0, 0.9227], ["Al", "4b", 0, 0.5, 0.0503], ["Al", "4b", 0, 0.5, 0.1493], ["Al", "4b", 0, 0.5, 0.2492], ["Al", "4b", 0, 0.5, 0.3499], ["Al", "4b", 0, 0.5, 0.4502]], "relaxed_in": "r²SCAN", "starting_structure": "a guess, made by putting other elements into another crystal's structure, and relaxing or resizing it with learned potentials"}, "ground_state": {"method": "r²SCAN", "program": "dft", "energy_above_hull_meV_per_atom": 2, "magnetic_order": "none"}, "notes_on_the_results": {"notes": ["The free electrons' plasma energy is 3.06 eV (3.2 across c and 2.7 along c). The plasmon is given for light polarised across c, where the crystal conducts best. With the transitions between bands, the lowest plasmon lies at 13.54 eV, where that polarisation's ε₁ rises through zero and ε₂, with the free electrons' part, is 0.23.", "For light polarised across c, the ε₂ of the transitions between bands is already over 1 at 0.3 eV, the lowest energy that is looked at, so no onset is given. A clear window, in which it stays under 1 just above the plasmon, is looked for only where the plasmon lies under 5 eV.", "At 633 nm, depending on the polarisation, it reflects 63% across c and 59% along c, a contrast of 4 points.", "The absorption of a small sphere of it in water has no strong, clear peak between 0.5 and 5 eV, but rises to 66 μm² per μm³ by 5 eV. The sphere's plasmon needs ε₁ near −3.5 and a small ε₂.", "From 1.61 eV to 1.70 eV, ε₁ is negative for one polarisation and positive for another. But to count as hyperbolic it has to be larger in size than ε₂ in both, and no such range is 0.05 eV wide. Within that stretch it comes nearest at 1.64 eV, where ε is −4.3 + 30i across c and 0.36 + 26i along c."]}, "run_times": {"this_property": ["r²SCAN single point with independent-particle optics (25 atoms, 121 k-points, 294 bands, k·p interpolation between the k-points): 1.9 min on 16 vCPUs (AMD EPYC)."]}}